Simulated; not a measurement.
{"what": "The least recoil energy that knocks Al(OH) off a surface, as in sputtering and in the ion step of plasma atomic layer etching", "surface": "AlN(0001), with OH on three in four of the top Al atoms and H₂O on the rest", "kick": "It's given to the group Al(OH), led by its Al, along the outward normal. All its atoms get the same velocity, whereas a real collision usually hits one. Of a recoil of the Al alone, only 61% would be the motion of the group as a whole, so its threshold could be quite different.", "series": "Other records change the material, its ending, the modifier, its coverage, the kicked atoms or the angle.", "method": "Born–Oppenheimer molecular dynamics in plane-wave PAW DFT, with r²SCAN in VASP, a cutoff of 400 eV and no dipole correction. It has Γ alone, Gaussian smearing of 0.08 eV, whose free energy it follows, and the PAW files Al, H, N and O.", "search": "The kicked atoms are given one common velocity, and the rest start still, at 0 K. Velocity Verlet moves them on VASP's forces, with no thermostat and a time step that keeps each move under about 0.1 Å. As bonds stretch, the electrons are solved again from spin-polarised starts, and a lower state is taken. A trial near the threshold then goes back to about where that state became the lower. The energy that it still gains is added to the outward motion of the kicked atoms and their ligands. A trial ends once the leading atom has turned back, or has come clear, with whatever it carries, by 2.5 Å more than the covalent radii's sum and at least 4 Å, or by 0.8 Å less once it's over the whole slab and pulled by under 0.2 eV/Å. One that does neither in 1.6 ps or 700 steps, or that nears the slab's next image, counts as not leaving. One that is clear counts as leaving if it has energy to spare. That is its kinetic energy along the normal, less the binding that remains and the numerical drift of the total energy, of which a hot molecule, or one with atoms that weren't kicked, is charged only its rise's share. The binding comes from the slab and the fragment calculated apart, each neutral and as it stands. Kicks are tried until one that takes it off and one that doesn't lie within 6%. That assumes that a stronger kick never does less, which can fail where the atom runs into others or can take them with it. Where that seemed likely, a weaker kick was tried too.", "limits": "This is one site and one direction, and counts only the first flight. What leaves is taken to be neutral, and the electrons stay in their lowest state that was found. Their total spin is free to change, which a real flight may be too quick for, and would then cost more. There are no vibrations, which would spread the threshold, and no spin–orbit coupling, which would lower it for a heavy open-shell atom. It isn't the ion energy at which sputtering begins, since an ion passes on only part of its energy, and that has to be turned outwards.", "check_against_measurements": "Three thresholds in r²SCAN were checked against electron-beam damage. A threshold's largest part is the energy to free an atom, which was checked by 24 elements' cohesive energies, without zero-point or spin–orbit terms. In r²SCAN those are a mean of 0.36 eV (6%) off, and the differences between elements 0.51 eV (25%), of which 94% have the right sign. The three thresholds meet the marks that were set beforehand, and those differences miss theirs, of 20%. Neither check has a surface of this sort, so it's unchecked.", "slab": "Al₄₈H₂₄N₄₈O₁₂, over 100 Å². The slab was cut from the bulk crystal, with 4 bilayers, and H on three in four of the back's N atoms, which fills its bands. The lowest 2 bilayers and those H are held. The top's arrangement is the lowest in DFT of several that annealing with the learned potential PET-MAD-S proposed. The slab is undoped, so the field of the crystal's spontaneous polarisation isn't screened by carriers. Its lowest empty level lies at its back, which narrows its gap and can take an adsorbate's electron. A search found a rearranged form of the unmodified surface that r²SCAN+rVV10 puts 2.12 eV a cell lower, which wasn't used. Its lattice is r²SCAN+rVV10's, from our DFT code. Its free atoms were relaxed in r²SCAN in VASP, to a largest force of 0.03 eV/Å.", "threshold_in_r²SCAN": {"eV": 12.3, "between_eV": [11.96, 12.62], "found": "as the middle of those two kicks, to within 2.7%", "the_Al_leaves_just_above_it_as": "Al(OH)", "ratio_to_the_frozen_removal_energy": 1.25}, "the_kicked_atoms": {"about": "In r²SCAN, before the kick. Bonds are judged by distance, up to 1.25 times the covalent radii's sum, but none is counted between a compound's cations, and only one for an H on a non-metal. Bader's charges scatter by about 0.1 e between like atoms.", "kicked_mass_Da": 44.0, "depth_of_the_Al_under_the_highest_atom_Å": 2.28, "bonds_to_the_rest_Å": {"Al–N": [1.89, 1.9, 1.91]}, "bonds_within_the_group_Å": {"Al–O": [1.75], "O–H": [0.96]}, "Bader_charges_e": {"the_kicked_Al": 2.41, "the_whole_group": 1.58, "mean_of_the_atoms_that_hold_it": {"N": -2.39}}, "the_slab's_gap_on_these_k_points_eV": 3.88}, "frozen_removal_energy": {"about": "The energy to take the kicked atoms far away with every atom frozen, theirs and the slab's, as single points on the r²SCAN structure. The slab and the free atoms are each neutral, and each the lowest that a few starting spins led to. The other methods start from r²SCAN's electronic states, and only rVV10 has long-range dispersion. Nothing relaxes, so it's more than a desorption energy.", "eV": {"r²SCAN": 9.81, "r²SCAN+rVV10": 10.11, "PBEsol": 9.64, "RPBE": 8.23, "HSE06": 9.66}, "the_methods": "agree that it costs energy", "spread_eV": 1.88, "spread_%_of_r²SCAN's": 19.1, "moments_in_r²SCAN_μB": {"free Al(OH)": 0, "the slab that is left": 2.0}}, "trials_in_r²SCAN": [{"kick_eV": 11.34, "outcome": "the Al turned back", "after_fs": 117, "steps_calculated": 79, "highest_rise_of_the_group's_centre_Å": 2.36, "gained_by_changes_of_spin_state_eV": 0.07, "drift_of_the_total_energy_%_of_the_kick": 1.8}, {"kick_eV": 11.96, "outcome": "the Al turned back", "after_fs": 139, "steps_calculated": 103, "highest_rise_of_the_group's_centre_Å": 2.85, "gained_by_changes_of_spin_state_eV": 0.05, "drift_of_the_total_energy_%_of_the_kick": 1.9}, {"kick_eV": 12.62, "outcome": "Al(OH) leaves", "after_fs": 203, "steps_calculated": 143, "highest_rise_of_the_group's_centre_Å": 4.86, "binding_that_remains_eV": 0.09, "spare_eV": 0.35, "gained_by_changes_of_spin_state_eV": 0.06, "drift_of_the_total_energy_%_of_the_kick": 3.5}, {"kick_eV": 13.31, "outcome": "Al(OH) leaves", "after_fs": 157, "steps_calculated": 109, "highest_rise_of_the_group's_centre_Å": 4.73, "kinetic_energy_along_the_normal_eV": 1.0, "binding_that_remains_eV": 0.01, "spare_eV": 0.85, "gained_by_changes_of_spin_state_eV": 0.03, "drift_of_the_total_energy_%_of_the_kick": 2.2}, {"kick_eV": 14.04, "outcome": "Al(OH) leaves", "after_fs": 126, "steps_calculated": 92, "highest_rise_of_the_group's_centre_Å": 4.71, "kinetic_energy_along_the_normal_eV": 1.75, "binding_that_remains_eV": 0.15, "spare_eV": 1.41, "gained_by_changes_of_spin_state_eV": 0.07, "drift_of_the_total_energy_%_of_the_kick": 2.4}], "the_slowest_flight_that_left": {"about": "In r²SCAN, after the kick of 12.62 eV. The rise, the kinetic energy and the pull are along the normal, for the centre of mass of the kicked atoms with any ligands that hung on them, less any that have broken away. Their moment is that within the PAW spheres, which hold only part of it.", "columns": ["fs", "rise_Å", "kinetic_energy_eV", "the_cell's_potential_energy_eV", "pull_back_eV_per_Å", "moment_μB"], "rows": [[7.32, 0.53, 11.04, 1.53, 5.34, 0.0], [15.16, 1.04, 7.86, 4.27, 6.75, 0.0], [24.03, 1.5, 4.82, 7.04, 6.19, 0.0], [37.53, 2.01, 2.08, 9.57, 4.49, 0.0], [58.53, 2.51, 1.0, 10.35, 1.08, 0.32], [87.03, 3.02, 0.55, 10.74, 0.51, 0.11], [120.03, 3.52, 0.55, 10.51, -0.24, 0.0], [150.03, 4.0, 0.61, 11.08, -0.03, 0.0], [181.53, 4.52, 0.62, 10.08, -0.01, 0.0]], "hardest_pull_eV_per_Å": 6.75, "at_a_rise_of_Å": 1.04, "as_Al(OH)_comes_clear": {"angle_from_the_normal_deg": 1, "kinetic_energy_of_its_sideways_motion_eV": 0.0, "kinetic_energy_of_its_rotation_and_vibration_eV": 0.13, "kinetic_energy_of_the_slab_eV": 1.38, "largest_move_of_an_atom_of_the_slab_Å": 0.54}}, "tests_of_the_method": {"The frozen removal energy in r²SCAN on a shifted 2×2 mesh": {"eV": 9.88, "difference_eV": 0.07, "difference_%": 0.7}, "The frozen removal energy in r²SCAN with harder or semicore PAW files at 600 eV": {"eV": 9.81, "difference_eV": 0.0, "difference_%": 0.0}}, "structure": {"about": "In Å, with atoms counted from 0.", "cell": [[10.752, 0.0, 0.0], [-5.376, 9.311, 0.0], [0.0, 0.0, 25.4]], "symbols": ["N", "N", "N", "N", "N", "N", "N", "N", "N", "N", "N", "N", "Al", "Al", "Al", "Al", "Al", "Al", "Al", "Al", "Al", "Al", "Al", "Al", "N", "N", "N", "N", "N", "N", "N", "N", "N", "N", "N", "N", "Al", "Al", "Al", "Al", "Al", "Al", "Al", "Al", "Al", "Al", "Al", "Al", "N", "N", "N", "N", "N", "N", "N", "N", "N", "N", "N", "N", "Al", "Al", "Al", "Al", "Al", "Al", "Al", "Al", "Al", "Al", "Al", "Al", "N", "N", "N", "N", "N", "N", "N", "N", "N", "N", "N", "N", "Al", "Al", "Al", "Al", "Al", "Al", "Al", "Al", "Al", "Al", "Al", "Al", "H", "H", "H", "H", "H", "H", "H", "H", "H", "O", "H", "H", "O", "H", "O", "H", "O", "H", "O", "H", "O", "H", "H", "O", "H", "O", "H", "H", "O", "H", "O", "H", "O", "H", "O", "H"], "positions": [[-0.896, 4.656, 3.023], [-0.898, 7.76, 3.023], [-3.583, 9.31, 3.023], [1.793, 3.105, 3.023], [1.793, 6.206, 3.023], [4.48, 1.552, 3.023], [4.478, 4.656, 3.023], [4.48, 7.759, 3.023], [7.169, 0.002, 3.023], [7.169, 3.102, 3.023], [-3.583, 6.209, 3.023], [9.854, 1.552, 3.022], [-1.755, 6.144, 3.587], [3.62, 0.064, 3.588], [0.896, 1.552, 3.617], [0.823, 4.656, 3.587], [0.896, 7.76, 3.617], [3.621, 3.04, 3.587], [3.62, 6.271, 3.587], [3.621, 9.248, 3.588], [6.199, 1.552, 3.587], [6.272, 4.655, 3.618], [6.199, 7.759, 3.588], [-1.756, 3.167, 3.588], [-1.792, 6.208, 5.482], [3.584, 0.0, 5.482], [0.896, 1.552, 5.482], [0.896, 4.656, 5.482], [0.896, 7.759, 5.482], [3.584, 3.104, 5.482], [3.584, 6.208, 5.482], [8.96, 0.0, 5.482], [6.272, 1.552, 5.482], [6.272, 4.656, 5.482], [-4.48, 7.759, 5.482], [-1.792, 3.104, 5.482], [-0.896, 4.656, 6.071], [-0.896, 7.759, 6.071], [1.792, 0.0, 6.071], [1.792, 3.104, 6.071], [1.792, 6.208, 6.071], [4.48, 1.552, 6.071], [4.48, 4.656, 6.071], [4.48, 7.759, 6.071], [7.168, 0.0, 6.071], [7.168, 3.104, 6.071], [-3.584, 6.208, 6.071], [-0.896, 1.552, 6.071], [-0.883, 4.65, 7.957], [-0.897, 7.761, 7.959], [1.781, 0.008, 7.951], [1.797, 3.105, 7.961], [1.788, 6.212, 7.965], [4.485, 1.554, 7.958], [4.481, 4.655, 7.959], [4.484, 7.755, 7.95], [1.79, 9.305, 7.962], [7.16, 3.11, 7.955], [7.172, 6.197, 7.95], [9.847, 1.556, 7.948], [-1.787, 6.193, 8.559], [3.576, 0.01, 8.547], [0.88, 1.565, 8.559], [0.904, 4.653, 8.592], [0.892, 7.758, 8.573], [3.59, 3.103, 8.586], [3.587, 6.207, 8.571], [3.592, 9.306, 8.556], [6.277, 1.556, 8.571], [6.268, 4.657, 8.585], [6.276, 7.749, 8.549], [8.951, 3.11, 8.57], [-1.772, 6.19, 10.435], [3.551, 0.006, 10.431], [0.856, 1.563, 10.432], [0.925, 4.651, 10.495], [0.871, 7.769, 10.478], [3.603, 3.089, 10.479], [3.587, 6.218, 10.451], [3.593, 9.295, 10.435], [6.287, 1.543, 10.463], [6.266, 4.67, 10.467], [-4.459, 7.748, 10.426], [8.937, 3.117, 10.445], [-0.887, 4.634, 11.086], [-0.931, 7.757, 10.982], [1.755, 0.011, 10.963], [1.801, 3.07, 11.084], [1.806, 6.22, 11.072], [4.489, 1.523, 11.075], [4.475, 4.669, 11.083], [4.504, 7.756, 11.056], [1.809, 9.308, 11.006], [7.154, 3.12, 11.088], [-3.565, 6.208, 11.059], [9.812, 1.561, 11.052], [-0.886, 7.76, 2.001], [1.787, 0.009, 2.001], [1.787, 3.095, 2.001], [1.786, 6.216, 2.001], [4.49, 4.656, 2.001], [1.787, 9.302, 2.001], [7.163, 3.113, 2.0], [7.163, 6.198, 2.001], [-0.886, 1.552, 2.0], [-0.944, 4.507, 12.829], [-0.233, 4.924, 13.33], [7.648, 2.862, 13.368], [-1.201, 7.819, 12.806], [-1.181, 8.78, 13.093], [1.518, 0.075, 12.797], [-4.727, 8.905, 13.025], [1.795, 2.703, 12.813], [1.521, 1.051, 13.059], [1.87, 6.483, 12.828], [2.609, 6.015, 13.252], [4.531, 1.134, 12.799], [5.243, 1.566, 13.293], [5.088, 4.355, 13.302], [4.363, 4.795, 12.834], [2.539, 3.051, 13.322], [4.706, 7.903, 12.811], [4.953, 7.063, 13.227], [8.241, 0.166, 13.133], [2.014, 9.064, 12.836], [2.012, 8.047, 13.024], [6.921, 3.195, 12.83], [-3.095, 5.565, 13.24], [-3.37, 6.394, 12.818], [-2.081, 7.326, 13.016], [9.553, 1.482, 12.794], [-0.949, 2.31, 13.236]], "held_atoms": [0, 1, 2, 3, 4, 5, 6, 7, 8, 9, 10, 11, 12, 13, 14, 15, 16, 17, 18, 19, 20, 21, 22, 23, 24, 25, 26, 27, 28, 29, 30, 31, 32, 33, 34, 35, 36, 37, 38, 39, 40, 41, 42, 43, 44, 45, 46, 47, 96, 97, 98, 99, 100, 101, 102, 103, 104], "kicked_atoms": [84, 105, 106], "direction_of_the_kick": [0, 0, 1], "moves_of_over_0.2_Å_by_the_end_of_the_trial_at_12.62_eV": {"N 72": [-0.18, 0.23, -0.11], "N 75": [0.35, 0.0, -0.14], "N 83": [-0.2, -0.26, -0.18], "Al 84": [-0.31, -0.63, 4.94], "O 105": [-0.16, 0.32, 4.73], "H 106": [-0.71, 0.42, 5.02], "H 107": [-0.18, 0.16, 0.15], "H 115": [0.24, 0.17, -0.1], "H 118": [0.13, 0.03, -0.18], "H 122": [0.22, 0.04, -0.14], "O 124": [0.12, -0.11, -0.2], "H 125": [0.09, -0.2, -0.14], "H 127": [-0.52, -0.13, -0.04]}}, "run_times": ["r²SCAN relaxation in VASP (132 atoms): 327 s on 32 vCPUs (AMD EPYC).", "single point in VASP (r²SCAN), 9 runs (129 to 132 atoms): 52 to 788 s each on 32 vCPUs (AMD EPYC, Intel Xeon).", "single points of a free atom or molecule in VASP, in several spin states (r²SCAN), 5 runs (3 atoms): 41 to 122 s each on 16 vCPUs (AMD EPYC, Intel Xeon).", "a leg of a r²SCAN trajectory in VASP, 10 runs (132 atoms): 250 to 4,927 s each on 32 vCPUs (AMD EPYC, Intel Xeon).", "single points in VASP (r²SCAN, r²SCAN+rVV10, PBEsol, RPBE), 2 runs (129 to 132 atoms): 120 to 172 s each on 32 vCPUs (AMD EPYC).", "single points of a free atom or molecule in VASP, in several spin states (r²SCAN, r²SCAN+rVV10, PBEsol, RPBE) (3 atoms): 53 s on 16 vCPUs (AMD EPYC).", "r²SCAN single point in VASP, with Bader's charges by critic2 (132 atoms): 109 s on 32 vCPUs (AMD EPYC).", "single points in VASP (r²SCAN, HSE06), 2 runs (129 to 132 atoms): 367 to 588 s each on 32 vCPUs (AMD EPYC).", "single points of a free atom or molecule in VASP, in several spin states (r²SCAN, HSE06) (3 atoms): 59 s on 16 vCPUs (AMD EPYC)."]}